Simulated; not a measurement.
{"material": "amorphous Hf₅₉Al₂₉Zr₁₂ oxide", "family": "optical oxide films and glasses", "design": {"base": "Hf", "second": "Al", "second_percent": 29, "third": "Zr", "third_percent": 12, "fourth": null, "fourth_percent": 0}, "nominal_atomic_percent": {"Al": 10.16, "Hf": 20.67, "O": 64.97, "Zr": 4.2}, "method": "One cell of this glass, which learned potentials quenched from the melt and DFT then relaxed. One cell's values scatter about the glass's. Springs kept the hot anions from pairing. So fast a quench leaves more disorder than a real glass has, and the composition may really crystallise or unmix. VASP then calculated the cells in r²SCAN+rVV10 at one k-point, without spin. A learned potential proposes how the ions follow a strain or a field, and directions in which it slides are pinned. That can leave one cell's modulus a fifth too high. The moduli are Voigt's averages, an upper bound. Neighbours are counted within 1.32 times the cation's usual distance to its three nearest anions, and their means are over the cations. The mean bond length averages each kind of bond's median. The formation energy is from the elements' crystals and molecules, with no correction. The electrons' responses are plain r²SCAN's. The spectrum is of independent electrons on a finer mesh, with the empty bands raised by HSE06's shift. Tauc's line is fitted where α is 30,000 to 200,000 per cm, and no gap is given where it ends well below the cells' lowest transitions. The index is at 633 nm, from ε∞ in a finite field, with that spectrum's dispersion.", "check_against_measurements": {"summary": "Against measurements on dense films and bulk glasses of oxides and oxynitrides, this method's mean error, and its root-mean-square error in a change, were: density 1% low and 5% (45 cases); Young's modulus 18% low and 21% (29 cases); index 1% high and 3% (34 cases); dielectric constant κ 3% low and 37% (76 cases); Tauc gap 13% low and 23% (31 cases, and 1 with no value). Over amorphous materials of all sorts, they were 1% high and 2% for 50 bond lengths, and 1% high and 13% for 53 coordination numbers. No formation energy or thermal conductivity was compared.", "properties": {"density": {"bar": "met", "least_change_taken_as_resolved": "12%"}, "Young's modulus": {"bar": "missed, with an error in a change of 21% (23% among films), against a bar of 11% and 64% for predicting no change", "least_change_taken_as_resolved": "26%"}, "refractive index": {"bar": "missed, with an error in a change of 4.1% among films, against a bar of 3.5% and 19% for predicting no change", "least_change_taken_as_resolved": "7%"}, "dielectric constant κ": {"bar": "missed, with an error in a change of 37% (45% among films), against a bar of 15% and 90% for predicting no change", "least_change_taken_as_resolved": "57%"}, "Tauc gap": {"bar": "missed, with an error in a change of 23%, against a bar of 9% and 39% for predicting no change", "least_change_taken_as_resolved": "26%"}, "mean bond length": {"bar": "missed, with an error in a change of 2.7% among films, against a bar of 2% and 22% for predicting no change", "least_change_taken_as_resolved": "4%"}, "mean coordination number": {"bar": "missed, with an error in a change of 13% (15% among films), against a bar of 10% and 69% for predicting no change", "least_change_taken_as_resolved": "17%"}}}, "atoms_in_the_cell": {"Al": 10, "Hf": 20, "O": 63, "Zr": 4}, "density_g_per_cm3": 7.559, "youngs_modulus_gpa": 151.703, "mean_coordination": 5.882, "mean_bond_length_angstrom": 2.043, "formation_energy_ev_per_atom": -3.571, "static_dielectric_constant": 16.191, "refractive_index": 2.014, "tauc_gap_ev": 5.533, "bulk_modulus_gpa": 131.422, "shear_modulus_gpa": 58.008, "electronic_dielectric_constant": 3.947, "hse06_gap_between_levels_at_gamma_ev": 5.42, "failures": [], "structure_from_the_learned_potential": {"cubic_cell_side_angstrom": 10.474, "positions_angstrom": {"Al": [[0.447, 4.698, 2.82], [3.317, 6.123, 3.592], [0.041, 1.015, 4.063], [0.945, 8.492, 3.383], [10.248, 5.495, 5.575], [4.0, 8.906, 3.349], [2.829, 4.787, 7.056], [3.698, 7.315, 8.885], [9.003, 6.938, 3.433], [5.301, 4.844, 9.181]], "Hf": [[5.158, 10.463, 8.495], [5.014, 8.424, 6.0], [5.766, 4.048, 1.59], [7.756, 5.822, 7.13], [6.195, 7.569, 0.725], [0.395, 0.138, 8.516], [0.054, 1.981, 0.809], [7.419, 2.44, 9.225], [3.009, 9.472, 0.688], [2.458, 0.462, 5.978], [0.231, 3.266, 7.657], [10.185, 8.658, 6.056], [8.054, 9.053, 9.147], [8.188, 3.506, 4.809], [0.726, 6.73, 8.785], [3.119, 2.947, 3.904], [5.548, 0.885, 1.85], [10.162, 8.656, 0.711], [7.448, 9.451, 3.31], [2.889, 2.07, 9.656]], "O": [[8.849, 3.106, 0.013], [3.367, 0.789, 7.772], [4.516, 3.845, 10.409], [0.179, 7.159, 4.493], [5.453, 2.176, 8.31], [4.798, 5.524, 2.75], [6.886, 2.253, 5.882], [0.231, 3.918, 1.305], [4.321, 6.689, 4.958], [3.454, 9.412, 5.071], [7.076, 4.19, 3.263], [1.305, 9.263, 1.776], [6.552, 7.135, 6.134], [5.668, 8.786, 4.029], [6.595, 9.626, 1.504], [1.638, 1.726, 4.321], [3.787, 10.412, 2.452], [9.113, 4.301, 6.563], [2.096, 2.124, 0.989], [7.288, 7.246, 2.901], [3.564, 4.175, 5.433], [9.155, 9.797, 7.466], [9.639, 5.813, 2.316], [10.149, 4.136, 4.264], [10.017, 6.811, 6.941], [4.449, 8.133, 1.566], [1.934, 0.029, 9.8], [0.18, 6.692, 0.261], [10.216, 4.942, 8.98], [2.356, 3.46, 8.201], [5.027, 6.506, 9.713], [6.782, 0.812, 3.427], [6.074, 10.081, 6.61], [7.04, 5.468, 0.706], [9.547, 8.546, 2.75], [4.625, 2.656, 2.629], [9.576, 0.032, 10.281], [1.293, 9.367, 7.045], [7.188, 0.45, 8.732], [4.369, 0.524, 10.387], [9.155, 1.642, 5.002], [6.067, 8.878, 9.61], [10.353, 8.539, 9.11], [4.556, 4.754, 7.614], [0.681, 9.835, 4.557], [2.565, 7.698, 3.3], [8.912, 2.033, 7.875], [4.231, 8.618, 7.836], [8.264, 8.03, 0.431], [2.156, 4.818, 3.256], [0.693, 2.079, 9.309], [2.546, 6.347, 7.94], [7.883, 7.205, 8.471], [1.143, 4.724, 6.415], [8.482, 9.423, 5.121], [4.015, 1.748, 5.332], [8.456, 5.994, 4.889], [6.518, 2.273, 0.719], [2.483, 7.884, 9.989], [0.812, 1.417, 6.858], [6.51, 4.597, 5.766], [7.0, 4.427, 8.59], [9.977, 1.071, 2.44]], "Zr": [[5.142, 3.078, 6.488], [9.189, 5.122, 0.383], [6.231, 6.031, 4.278], [7.912, 0.614, 6.387]]}}, "structure_relaxed_by_dft": {"cubic_cell_side_angstrom": 10.462, "positions_angstrom": {"Al": [[0.446, 4.678, 2.808], [3.309, 6.085, 3.613], [0.037, 1.001, 4.052], [0.951, 8.463, 3.393], [10.23, 5.494, 5.552], [4.008, 8.87, 3.346], [2.828, 4.808, 7.015], [3.68, 7.313, 8.878], [8.985, 6.916, 3.415], [5.292, 4.845, 9.17]], "Hf": [[5.144, 10.45, 8.489], [5.005, 8.412, 6.002], [5.766, 4.048, 1.592], [7.764, 5.821, 7.127], [6.188, 7.565, 0.727], [0.402, 0.155, 8.495], [0.082, 1.957, 0.784], [7.414, 2.437, 9.214], [3.0, 9.48, 0.702], [2.452, 0.465, 5.971], [0.244, 3.27, 7.631], [10.159, 8.648, 6.048], [8.047, 9.051, 9.137], [8.172, 3.493, 4.802], [0.718, 6.747, 8.777], [3.113, 2.929, 3.881], [5.546, 0.891, 1.852], [10.153, 8.67, 0.715], [7.449, 9.434, 3.29], [2.933, 2.114, 9.636]], "O": [[8.86, 3.079, 10.459], [3.325, 0.785, 7.797], [4.488, 3.83, 10.379], [0.176, 7.129, 4.494], [5.407, 2.177, 8.322], [4.788, 5.499, 2.759], [6.872, 2.256, 5.901], [0.241, 3.896, 1.296], [4.317, 6.69, 4.962], [3.454, 9.404, 5.068], [7.07, 4.178, 3.246], [1.309, 9.235, 1.8], [6.554, 7.13, 6.143], [5.677, 8.762, 4.037], [6.559, 9.614, 1.502], [1.636, 1.706, 4.301], [3.796, 10.394, 2.459], [9.102, 4.294, 6.547], [2.125, 2.126, 0.993], [7.275, 7.229, 2.885], [3.571, 4.194, 5.393], [9.146, 9.786, 7.457], [9.623, 5.788, 2.303], [10.123, 4.123, 4.248], [9.977, 6.799, 6.936], [4.442, 8.111, 1.577], [1.886, 0.027, 9.839], [0.165, 6.702, 0.258], [10.219, 4.936, 8.957], [2.374, 3.467, 8.145], [5.01, 6.503, 9.704], [6.784, 0.812, 3.433], [6.058, 10.07, 6.606], [7.031, 5.45, 0.69], [9.539, 8.525, 2.756], [4.639, 2.653, 2.63], [9.561, 0.054, 10.258], [1.283, 9.341, 7.045], [7.174, 0.461, 8.71], [4.363, 0.527, 10.375], [9.145, 1.638, 4.994], [6.059, 8.875, 9.597], [10.325, 8.544, 9.104], [4.559, 4.776, 7.592], [0.672, 9.814, 4.561], [2.564, 7.666, 3.328], [8.927, 2.027, 7.875], [4.211, 8.62, 7.837], [8.247, 8.071, 0.454], [2.153, 4.783, 3.246], [0.731, 2.094, 9.281], [2.536, 6.355, 7.916], [7.888, 7.174, 8.51], [1.143, 4.731, 6.379], [8.461, 9.416, 5.113], [3.994, 1.759, 5.343], [8.442, 5.99, 4.879], [6.517, 2.284, 0.709], [2.473, 7.882, 9.988], [0.808, 1.412, 6.823], [6.519, 4.596, 5.757], [6.983, 4.407, 8.572], [9.968, 1.044, 2.423]], "Zr": [[5.127, 3.088, 6.492], [9.195, 5.093, 0.375], [6.225, 6.028, 4.28], [7.896, 0.616, 6.378]]}}, "run_times": ["melt and quench on the learned potential PET-MAD-S 1.6 (with VASP's single points, to correct its pressure), 6 runs (97 to 100 atoms): 6,528 to 9,343 s each on 4 vCPUs (AMD EPYC).", "r²SCAN+rVV10 relaxation in VASP, 6 runs (97 to 100 atoms): 247 to 728 s each on 16 vCPUs (AMD EPYC, Intel Xeon).", "r²SCAN response to a field in VASP, 4 runs (97 to 100 atoms): 731 to 1,712 s each on 16 vCPUs (AMD EPYC, Intel Xeon).", "r²SCAN+rVV10 force constants in VASP, 4 runs (97 to 100 atoms): 375 to 1,293 s each on 16 vCPUs (AMD EPYC, Intel Xeon).", "r²SCAN+rVV10 elastic constants in VASP, 6 runs (97 to 100 atoms): 806 to 2,188 s each on 16 vCPUs (AMD EPYC, Intel Xeon).", "HSE06 levels in VASP, 4 runs (97 to 100 atoms): 161 to 329 s each on 16 vCPUs (AMD EPYC).", "r²SCAN optical spectrum in VASP, 4 runs (97 to 100 atoms): 496 to 1,137 s each on 16 vCPUs (AMD EPYC)."]}